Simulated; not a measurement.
{"formula": "BaF2", "space_group": "Fm-3m", "property": "dielectric response", "method": {"name": "r²SCAN perturbation theory, at 0 K", "program": "dft", "known_error": "In our tests against measurements, in r²SCAN, electronic permittivities of main-group and closed-shell compounds were typically 4% too high (65 crystals), and static ones under 20 were 4% off (85, mostly measured at room temperature)."}, "notes": ["The indices and the reflectance, at normal incidence, hold well below the gap and above the vibrations, and the polarisability is by Clausius and Mossotti's relation.", "The listed frequencies are harmonic, at Γ and transverse, with each degenerate set given once. Stability away from Γ wasn't calculated.", "The remaining notes are on the crystal's structure and ground state.", "The gap of a halide in r²SCAN is typically 25 to 35% too narrow, by our tests."], "values": {"static_permittivity": 7.69, "electronic_permittivity": 2.27, "ionic_permittivity": 5.42, "refractive_index": 1.51, "principal_refractive_indices": [1.507, 1.507, 1.507], "birefringence": 0.0, "reflectance_below_the_gap": 0.041, "electronic_polarisability_Å3_per_formula_unit": 4.22, "static_permittivity_tensor": [[7.69, 0, 0], [0, 7.69, 0], [0, 0, 7.69]], "electronic_permittivity_tensor": [[2.27, 0, 0], [0, 2.27, 0], [0, 0, 2.27]], "born_charges_e": [{"site": "Ba", "mean": 2.58}, {"site": "F", "mean": -1.29}], "infrared_active_frequencies_cm-1": [185], "permittivity_that_each_adds": [5.42], "other_optical_frequencies_cm-1": [243], "highest_polar_longitudinal_frequency_cm-1": 340}, "measured": ["The measured static permittivity is 7.36, at 300 K, by the method of substitution, on single crystals (Andeen et al., Journal of Applied Physics, 1971).", "The measured electronic permittivity is 2.12, at 22 °C, by fitting infrared reflectivity spectra (Passerat de Silans et al., arXiv:0905.4710, 2009).", "The measured refractive index is 1.465, for light of 2,000 nm, at 300 K, by refraction through a prism (Leviton et al., arXiv:0805.0090, 2008).", "A static permittivity can change greatly with temperature where a phonon is soft.", "An index that is measured with visible or near-infrared light lies above its long-wavelength limit, and the more so the nearer the light is to the gap.", "Measured: electronic permittivity 2.16.", "Measured: electronic permittivity 2.17 (fluorite, 298 K).", "Measured: electronic permittivity 2.18.", "Measured: highest zone-centre phonon 240.9 cm⁻¹ (fluorite, single crystal, 300 K, Raman spectroscopy).", "Measured: refractive index 1.475 (at 589 nm, 298 K).", "Measured: refractive index 1.4 (infrared).", "Measured: refractive index 1.47 (at 800 nm).", "Measured: static permittivity 7.34 (temperature doubtful, printed as about 20 K).", "Measured: static permittivity 7.35 (single crystal, 300 K, at 7.9 GHz).", "Measured: static permittivity 7.34.", "Measured: zone-centre LO phonon 338 cm⁻¹.", "Measured: zone-centre LO phonon 326 cm⁻¹ (fluorite, 298 K).", "Measured: zone-centre LO phonon 334 cm⁻¹ (fluorite, far-IR reflectance)."], "structure": {"cell": {"a": 6.195}, "sites": [["Ba", "4a", 0, 0, 0], ["F", "8c", 0.25, 0.25, 0.25]], "relaxed_in": "r²SCAN", "starting_structure": "a measured one from the Crystallography Open Database"}, "ground_state": {"method": "r²SCAN", "program": "dft", "energy_above_hull_meV_per_atom": 0, "magnetic_order": "none"}, "notes_on_the_results": {"notes": ["The ions' part of the static permittivity comes from the vibration at 185 cm⁻¹, whose kinetic energy is 78% F and 22% Ba.", "The lowest optical vibration's kinetic energy is 78% F and 22% Ba, and the highest one's 100% F.", "The structure's symmetry forbids piezoelectricity."]}, "run_times": {"this_property": ["r²SCAN DFPT Γ-point phonons, permittivity and Born charges with their ground state (3 atoms, 6×6×6 k-mesh): 10 s on 4 vCPUs (Intel Xeon)."]}}